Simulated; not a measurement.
{"material": "amorphous Si₅₀As₂₀Te₃₀", "nominal_atomic_percent": {"As": 20.0, "Si": 50.0, "Te": 30.0}, "how_its_cells_were_made": "A learned potential (a NEP) cooled 6 melts of about 100 atoms (starting temperature 1200 K) at 0.7 K/ps, under 0.3 GPa, and another, PET-MAD, annealed them. VASP, in r²SCAN+rVV10 without spin, then relaxed each glass's atoms and volume at 0 K. The melts were cooled under a load, which was chosen to bring six trial glasses near their measured densities. So fast a quench leaves more disorder than a real glass has, and the composition may really crystallise or unmix.", "cells": 6, "density": {"method": "The volume that VASP's r²SCAN+rVV10 gave after the learned potential's quench.", "known_error": "It was about 4% under the measured density in 32 chalcogenide glasses and films.", "g_per_cm3": 3.99}, "thermal_conductivity": {"method": "Calculated by the harmonic theory of Allen and Feldman, in r²SCAN+rVV10 without spin, by our plane-wave PAW DFT code. That relaxed each cell's atoms again at its volume, to 0.003 eV/Å, and found its force constants by perturbation theory, at 300 eV and Γ. They were interpolated to 4×4×4 wavevectors, with the long-ranged forces of the Born charges. Those forces are left out in cells 1, 3, 5 and 6, where the filled and empty levels at that k-point, which may be a defect's, lie within 0.5 eV, and the levels there are smeared by 0.05 eV. A mode's diffusivity sums its couplings to the others by the heat flux, and we gave that sum's delta function a Gaussian's standard deviation of 0.57 to 0.59 meV, which is four spacings of the lower half of the modes. The modes have Bose–Einstein statistics, and the structure is frozen at every temperature. Anharmonicity, the long free paths of sound waves, any electrons' heat and a film's interfaces are left out.", "known_error": "It usually reads low, and it failed its check on changes. For about 35 chalcogenide glasses and films at room temperature, it gave a median of about 0.75 of the measured value, and 0.6 to 1.15 for eight in ten. Most bulk selenides read about 0.7, as did Ge₂Sb₂Te₅, the best-measured film, while one laboratory's films and two Te-rich glasses mostly read high. It followed the changes among bulk Ge–Ga–Se glasses, but among like tellurides it did worse than assuming none. Other temperatures are unchecked, and many such glasses soften or crystallise below 600 K.", "numerical_tests": "In tests on about ten chalcogenide cells, another k-point moved the value at 300 K by up to 4%, and the recommended 500 eV by about 1% at most. Leaving out the Born charges' forces lowered it by 2 to 6%. VASP's force constants, with our own sum, gave 7% more in one cell. Twice the atoms moved GeSe₂'s by −1 ± 3%.", "at_300_k_w_per_m_k": 0.169, "its_standard_error_over_the_cells": 0.006, "by_cell_at_300_k_w_per_m_k": {"1": 0.164, "2": 0.154, "3": 0.16, "4": 0.192, "5": 0.165, "6": 0.178}, "thermal_diffusivity_at_300_k_mm2_per_s": 0.129, "by_temperature_w_per_m_k": {"100 K": 0.139, "150 K": 0.154, "200 K": 0.162, "250 K": 0.166, "300 K": 0.169, "400 K": 0.172, "500 K": 0.173, "600 K": 0.174}}, "minimum_thermal_conductivity": {"method": "Cahill and Pohl's formula, for comparison, with the speeds of sound from Voigt's averages of VASP's r²SCAN+rVV10 elastic constants. For those a learned potential proposed how the ions follow a strain.", "known_error": "It reads high. For about 35 chalcogenides, the value at 300 K was a median 1.3 times the measured one, and 1.1 to 2.1 for eight in ten. Such cells' Young's moduli average about 14% under the measured ones, so the speeds are probably a little low.", "longitudinal_and_transverse_speeds_km_per_s": [3.44, 1.99], "at_300_k_w_per_m_k": 0.43, "at_high_temperature_w_per_m_k": 0.45}, "thermodynamics": {"method": "Our harmonic sums over the same r²SCAN+rVV10 modes of our DFT code, at constant volume.", "known_error": "They weren't checked against measurements. They leave out anharmonicity, expansion, the glass transition and the configurational entropy.", "heat_capacity_j_per_g_k": {"100 K": 0.199, "150 K": 0.255, "200 K": 0.291, "250 K": 0.314, "300 K": 0.329, "400 K": 0.345, "500 K": 0.354, "600 K": 0.359}, "vibrational_entropy_at_300_k_j_per_k_and_mole_of_atoms": 32.5, "zero_point_energy_mev_per_atom": 40.7}, "vibrations": {"method": "Our sums over the same harmonic r²SCAN+rVV10 modes and Allen–Feldman diffusivities of our DFT code, with the cells pooled. A participation ratio is 1 where all atoms share a mode's energy equally.", "known_error": "They weren't checked against measurements. In four cells of various glasses, VASP's wavenumbers agreed within about 5 cm⁻¹ (root mean square). So small a cell describes the lowest band poorly, and overstates a localised mode's participation ratio.", "columns": ["per cent of the modes", "their mean diffusivity in mm²/s", "per cent of the conductivity at 300 K", "their mean participation ratio at Γ", "per cent of the infrared intensity at Γ, by the Born charges of cells 2 and 4"], "by_wavenumber_per_cm": {"0 to 50": [9.3, 0.359, 29.2, 0.19, 1.0], "50 to 100": [20.9, 0.205, 37.1, 0.29, 3.7], "100 to 150": [14.5, 0.118, 14.6, 0.28, 5.4], "150 to 200": [8.7, 0.089, 6.4, 0.22, 5.4], "200 to 250": [6.3, 0.054, 2.7, 0.19, 9.5], "250 to 300": [6.0, 0.052, 2.4, 0.18, 15.1], "300 to 350": [9.4, 0.045, 3.0, 0.13, 29.6], "350 to 400": [9.9, 0.041, 2.7, 0.12, 19.4], "400 to 450": [6.3, 0.024, 0.9, 0.11, 6.2], "450 to 500": [6.4, 0.02, 0.7, 0.1, 4.0], "500 to 550": [2.1, 0.007, 0.1, 0.06, 0.8], "550 to 600": [0.1, 0.0, 0.0, 0.03, 0.0]}}, "run_times": ["r²SCAN+rVV10 relaxation, perturbation theory and Allen–Feldman sums in our DFT code, 4 runs (100 atoms): 471 to 663 s each on 16 vCPUs (AMD EPYC).", "r²SCAN+rVV10 relaxation, perturbation theory with a field and Allen–Feldman sums in our DFT code, 2 runs (100 atoms): 681 to 686 s each on 16 vCPUs (AMD EPYC)."]}